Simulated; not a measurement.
{"material": "amorphous SiO₂/largely crystalline HfO₂ with an oxide layer of 75% Lu and 25% Ga", "family": "dipole layers between amorphous silica and largely crystalline hafnia", "design": {"dopant": "Ga", "codopant": "Lu", "share": 75}, "added_cations_1e14_per_cm2": {"Ga": 1.81, "Lu": 5.44}, "method": "Learned potentials made this structure. NEP89 quenched the two films, and PET-MAD relaxed them, and then, with every mass set to 25 u, melted the middle of the stack at 5000 K, held it at 3200 K for 4.5 ps, cooled it to 1400 K in 9 ps and then to 100 K, and relaxed it. r²SCAN at 500 eV (PAW, Γ point, dipole correction) then relaxed it for up to 12 steps, towards 0.12 eV/Å. Atoms tagged 0 stayed where the potentials put them, and those tagged 2 moved as one body. The undoped stacks' and crystalline oxides' values were calculated beforehand in the DFT code, with the same PAW files. A threshold shift is the vacuum step of a blank, which is the same stack with a layer of HfO₂, less this stack's.", "check_against_measurements": "This method missed its check: for six elements, differences between mean shifts were 0.32 V off, where 0.25 was allowed and predicting no change gives 0.44. That supports a large change's direction, and not its size. The other quantities are unchecked. No measured shift was compared for Ga. No measured shift was compared for Lu.", "limits": "There is no silicon channel, gate metal or fixed charge, and the layer was put at the interface by hand. The potentials have no explicit long-range electrostatics. PET-MAD's energies favour large dipoles more than r²SCAN's do, so it probably exaggerates differences between layers. The slab's free faces can set its gap. The melt's height is fixed by an assumed volume for each oxide, which the added thickness mostly repeats.", "note": "This is one small glass. Its step scatters from glass to glass by 0.6 to 1.2 V, depending on the layer, so only the mean of many is a prediction. A state's shares are as the DFT code divides it among the atoms, and another division would give other shares.", "zero_of_the_shifts": "The blank only adds HfO₂ to HfO₂, which should shift nothing, yet its vacuum step lies 0.26 ± 0.05 V from that of the stack with no layer, for an unknown cause. So the zero of these shifts is unsure by about that much, and those from the blank were mostly more negative than the measured ones. This layer's mean shift is negative from the blank and positive from the stack with no layer, so the calculation doesn't show which way it moves a threshold.", "threshold_shift_of_all_cells_V": {"mean": -0.138, "standard_error": 0.07, "cells": 128, "mean_from_the_stack_with_no_layer": 0.127}, "r2SCAN": {"vacuum_step_hafnia_less_silica_eV": -0.704, "slab_gap_eV": 4.529, "highest_filled_state_shares": {"Si": 0.0, "O": 0.95, "Hf": 0.05, "Lu": 0.0, "Ga": 0.0}, "lowest_empty_state_shares": {"Si": 0.03, "O": 0.45, "Hf": 0.48, "Lu": 0.03, "Ga": 0.01}, "threshold_shift_V": -0.822, "largest_force_left_eV_per_angstrom": 0.089, "dopants": {"Ga": {"effective_coordination_number": 4.84, "oxygen_bond_angstrom": 1.923, "share_of_its_oxygens_on_Si": 0.11, "share_of_its_oxygens_on_Hf": 0.67}, "Lu": {"effective_coordination_number": 5.35, "oxygen_bond_angstrom": 2.23, "share_of_its_oxygens_on_Si": 0.48, "share_of_its_oxygens_on_Hf": 0.56}}, "Si_O_Si_bridges": 41, "oxygens_on_one_Si": 14, "O_O_bonds": 0}, "structure_from_the_learned_potentials": {"cell_angstrom": [10.5, 10.5, 29.0], "elements": "Si Si O O Si O Si O Si Si O O O O O O Si O O Si O O Si O O O O O Si O O O O Si O O Si Si O O Si O Si Si O O Si Si O O O O O O Si O O O O O O O Si O O Si O Si Si O O Si O O O Hf Hf O Hf Hf O Hf Hf O O O O O O Hf O O O O O O O O O Hf Hf O O O Hf Hf O O O Hf O O O O Hf O Hf O O Hf Hf O Hf Hf Hf Hf O O O O O Hf O Hf O O O O O Hf O O O Hf Lu O Ga O O Ga O Lu O O Lu O Lu O Lu O O O O Lu", "tags": "10101111000111100010000110110000000110011110001110101001110001100001000111221222111212212211122122212112111212222121112212112121112222112121112211111111111111111111", "positions_angstrom": [[10.228, 8.421, 12.081], [3.743, 7.962, 6.332], [1.198, 9.047, 12.31], [6.683, 7.696, 8.227], [8.143, 1.342, 15.359], [1.244, 7.907, 9.589], [6.731, 10.351, 11.993], [2.707, 5.621, 9.4], [7.82, 4.75, 7.385], [2.595, 2.684, 7.661], [5.491, 1.182, 6.498], [2.871, 0.561, 12.761], [4.569, 6.029, 12.576], [7.713, 1.103, 11.892], [4.369, 1.392, 10.763], [7.615, 5.301, 8.903], [2.109, 6.927, 8.641], [10.08, 1.79, 8.498], [6.244, 6.561, 10.715], [6.416, 6.373, 9.111], [4.412, 10.348, 8.46], [3.906, 3.559, 7.98], [4.159, 0.345, 6.924], [6.091, 9.93, 10.536], [7.294, 8.99, 12.725], [9.396, 4.462, 7.222], [3.952, 2.253, 15.747], [6.131, 3.608, 14.82], [6.806, 7.455, 6.615], [1.114, 6.364, 7.509], [6.284, 1.548, 8.995], [2.072, 2.208, 9.098], [2.573, 7.153, 5.48], [4.028, 4.717, 9.101], [5.128, 5.672, 8.448], [9.818, 7.044, 11.052], [10.138, 8.127, 9.728], [6.64, 1.864, 7.429], [7.368, 5.939, 6.36], [1.014, 0.766, 10.85], [0.378, 0.56, 15.186], [6.919, 4.58, 12.068], [1.373, 0.193, 12.308], [9.496, 8.738, 6.687], [3.752, 9.564, 6.032], [1.523, 3.654, 6.988], [4.532, 3.396, 14.718], [0.558, 2.002, 9.845], [4.678, 4.304, 10.535], [0.493, 5.216, 5.292], [9.651, 7.903, 13.497], [6.892, 3.44, 7.152], [9.302, 0.19, 15.472], [9.544, 8.254, 8.248], [1.056, 6.641, 5.917], [4.278, 2.759, 13.177], [9.689, 9.324, 10.766], [10.214, 2.967, 10.835], [3.296, 7.754, 7.896], [2.926, 1.389, 6.771], [8.011, 1.134, 7.032], [0.73, 2.047, 15.756], [5.521, 5.245, 11.555], [10.473, 7.84, 5.735], [5.292, 7.533, 5.999], [9.605, 1.288, 7.004], [10.063, 10.273, 6.622], [5.248, 0.528, 9.69], [0.107, 3.94, 6.284], [7.954, 8.522, 6.145], [10.096, 2.412, 5.895], [4.236, 1.335, 12.387], [0.607, 9.188, 20.025], [3.295, 0.177, 17.569], [1.854, 3.962, 21.891], [8.574, 0.461, 23.273], [6.94, 2.522, 18.407], [4.572, 7.467, 21.698], [3.327, 0.464, 23.282], [5.988, 2.213, 22.172], [7.909, 4.253, 19.083], [4.224, 7.358, 19.522], [1.57, 5.695, 18.008], [9.824, 3.966, 21.687], [8.639, 9.474, 19.269], [9.823, 0.464, 21.691], [4.623, 2.217, 23.649], [5.754, 9.18, 20.003], [4.573, 0.467, 21.695], [0.74, 5.714, 22.173], [1.21, 9.753, 15.767], [3.328, 2.141, 19.38], [0.258, 7.839, 17.775], [9.822, 7.465, 21.688], [1.853, 7.466, 21.893], [8.781, 5.061, 13.94], [9.871, 2.216, 23.647], [7.431, 9.214, 23.697], [7.43, 5.709, 23.702], [4.142, 6.724, 14.379], [5.988, 9.214, 22.175], [6.79, 0.44, 15.134], [5.598, 4.02, 18.041], [2.18, 2.214, 23.708], [6.842, 8.812, 14.766], [9.959, 0.507, 19.614], [7.654, 8.619, 16.49], [2.181, 9.214, 23.707], [6.609, 6.756, 14.294], [3.325, 7.464, 23.284], [7.102, 0.463, 21.881], [4.573, 3.971, 21.697], [1.853, 0.464, 21.894], [5.625, 5.705, 20.032], [0.74, 2.213, 22.176], [5.782, 2.136, 20.044], [4.174, 4.045, 19.501], [7.964, 7.052, 18.931], [9.872, 9.21, 23.647], [8.576, 7.46, 23.274], [9.747, 3.756, 19.6], [7.429, 2.211, 23.696], [4.443, 0.445, 19.486], [9.749, 7.646, 19.501], [0.739, 9.213, 22.176], [1.825, 9.276, 18.14], [7.103, 3.964, 21.882], [4.918, 8.739, 15.119], [8.059, 2.229, 16.719], [0.231, 3.78, 17.882], [7.099, 7.462, 21.889], [3.325, 3.963, 23.284], [9.872, 5.711, 23.644], [8.576, 3.961, 23.272], [0.21, 5.744, 19.749], [0.719, 0.512, 18.115], [4.622, 5.714, 23.659], [3.024, 5.741, 19.792], [2.18, 5.714, 23.704], [6.966, 8.794, 18.347], [3.232, 9.237, 19.65], [5.591, 7.277, 18.001], [4.624, 9.216, 23.653], [5.986, 5.711, 22.18], [9.733, 3.991, 15.927], [8.707, 2.446, 14.31], [6.806, 5.631, 18.332], [5.41, 0.324, 12.897], [3.891, 4.868, 14.998], [7.18, 5.071, 15.011], [2.77, 7.405, 17.834], [4.735, 0.315, 16.033], [0.632, 5.695, 16.173], [2.846, 4.198, 17.843], [2.074, 2.215, 17.498], [2.357, 7.304, 14.399], [0.564, 7.668, 15.322], [5.926, 0.438, 17.934], [8.562, 2.939, 12.249], [0.533, 2.239, 20.138], [8.597, 1.935, 19.419], [0.428, 0.673, 13.529], [7.886, 5.215, 16.666], [8.028, 6.517, 12.578]]}, "structure_after_r2SCAN": {"cell_angstrom": [10.5, 10.5, 29.0], "elements": "Si Si O O Si O Si O Si Si O O O O O O Si O O Si O O Si O O O O O Si O O O O Si O O Si Si O O Si O Si Si O O Si Si O O O O O O Si O O O O O O O Si O O Si O Si Si O O Si O O O Hf Hf O Hf Hf O Hf Hf O O O O O O Hf O O O O O O O O O Hf Hf O O O Hf Hf O O O Hf O O O O Hf O Hf O O Hf Hf O Hf Hf Hf Hf O O O O O Hf O Hf O O O O O Hf O O O Hf Lu O Ga O O Ga O Lu O O Lu O Lu O Lu O O O O Lu", "tags": "10101111000111100010000110110000000110011110001110101001110001100001000111221222111212212211122122212112111212222121112212112121112222112121112211111111111111111111", "positions_angstrom": [[10.287, 8.23, 12.036], [3.743, 7.962, 6.332], [1.323, 8.723, 12.11], [6.683, 7.696, 8.227], [8.486, 0.875, 15.148], [1.274, 7.972, 9.522], [6.732, 10.164, 11.942], [2.706, 5.625, 9.4], [7.82, 4.75, 7.385], [2.595, 2.684, 7.661], [5.491, 1.182, 6.498], [2.915, 0.322, 12.616], [4.684, 5.812, 12.624], [7.701, 0.909, 11.797], [4.408, 1.335, 10.75], [7.615, 5.301, 8.903], [2.109, 6.927, 8.641], [10.08, 1.79, 8.498], [6.27, 6.466, 10.724], [6.416, 6.373, 9.111], [4.412, 10.348, 8.46], [3.906, 3.559, 7.98], [4.159, 0.345, 6.924], [6.048, 9.821, 10.482], [7.353, 8.781, 12.533], [9.396, 4.462, 7.222], [4.266, 1.881, 15.615], [6.384, 3.206, 14.509], [6.806, 7.455, 6.615], [1.114, 6.364, 7.509], [6.284, 1.548, 8.995], [2.072, 2.208, 9.098], [2.573, 7.153, 5.48], [4.028, 4.717, 9.101], [5.128, 5.672, 8.448], [9.912, 6.916, 10.913], [10.172, 8.108, 9.699], [6.64, 1.864, 7.429], [7.368, 5.939, 6.36], [1.081, 0.525, 10.667], [0.674, 0.091, 14.966], [6.967, 4.35, 11.865], [1.464, -0.117, 12.1], [9.496, 8.738, 6.687], [3.752, 9.564, 6.032], [1.523, 3.654, 6.988], [4.769, 3.1, 14.638], [0.609, 1.87, 9.82], [4.652, 4.236, 10.506], [0.493, 5.216, 5.292], [9.686, 7.643, 13.41], [6.892, 3.44, 7.152], [9.634, -0.25, 15.395], [9.544, 8.254, 8.248], [1.056, 6.641, 5.917], [4.258, 2.589, 13.128], [9.682, 9.209, 10.816], [10.32, 2.791, 10.868], [3.296, 7.754, 7.896], [2.926, 1.389, 6.771], [8.011, 1.134, 7.032], [1.113, 1.568, 15.47], [5.571, 5.1, 11.517], [10.473, 7.84, 5.735], [5.292, 7.533, 5.999], [9.605, 1.288, 7.004], [10.063, 10.273, 6.622], [5.275, 0.488, 9.677], [0.107, 3.94, 6.284], [7.954, 8.522, 6.145], [10.096, 2.412, 5.895], [4.258, 1.172, 12.352], [1.0, 8.647, 19.703], [3.686, -0.354, 17.249], [2.24, 3.412, 21.562], [8.959, -0.09, 22.944], [7.314, 2.007, 18.156], [4.958, 6.916, 21.368], [3.712, -0.087, 22.953], [6.373, 1.662, 21.843], [8.298, 3.736, 18.79], [4.629, 6.831, 19.192], [1.944, 5.178, 17.687], [10.21, 3.415, 21.358], [9.03, 8.932, 18.956], [10.209, -0.086, 21.362], [5.008, 1.666, 23.32], [6.14, 8.626, 19.666], [4.958, -0.084, 21.366], [1.126, 5.163, 21.844], [1.516, 9.277, 15.458], [3.732, 1.601, 19.077], [0.649, 7.322, 17.472], [10.207, 6.914, 21.358], [2.239, 6.915, 21.563], [9.018, 4.587, 13.567], [10.257, 1.665, 23.318], [7.817, 8.664, 23.367], [7.816, 5.158, 23.372], [4.305, 6.455, 14.444], [6.373, 8.663, 21.846], [7.167, -0.036, 14.872], [5.969, 3.492, 17.74], [2.566, 1.663, 23.379], [7.237, 8.32, 14.533], [10.345, -0.033, 19.292], [8.162, 8.096, 16.204], [2.567, 8.663, 23.378], [6.978, 6.341, 14.049], [3.711, 6.913, 22.955], [7.488, -0.088, 21.552], [4.958, 3.42, 21.368], [2.238, -0.087, 21.565], [6.013, 5.175, 19.701], [1.126, 1.662, 21.847], [6.161, 1.573, 19.747], [4.539, 3.526, 19.195], [8.348, 6.525, 18.633], [10.258, 8.659, 23.318], [8.962, 6.909, 22.944], [10.137, 3.213, 19.281], [7.815, 1.66, 23.367], [4.838, -0.094, 19.158], [10.127, 7.111, 19.204], [1.125, 8.662, 21.846], [2.235, 8.753, 17.835], [7.489, 3.413, 21.553], [5.299, 8.311, 14.979], [8.38, 1.798, 16.467], [0.601, 3.248, 17.559], [7.485, 6.911, 21.56], [3.711, 3.412, 22.954], [10.257, 5.16, 23.315], [8.961, 3.41, 22.943], [0.598, 5.212, 19.416], [1.117, -0.033, 17.809], [5.008, 5.164, 23.33], [3.411, 5.244, 19.484], [2.565, 5.163, 23.374], [7.368, 8.267, 18.02], [3.62, 8.695, 19.332], [5.994, 6.74, 17.65], [5.01, 8.665, 23.324], [6.371, 5.16, 21.851], [10.089, 3.482, 15.646], [9.043, 1.992, 14.12], [7.195, 5.1, 18.022], [5.428, 0.16, 12.9], [4.243, 4.575, 15.067], [7.469, 4.642, 14.737], [3.186, 6.87, 17.471], [5.12, -0.072, 15.698], [0.929, 5.194, 15.891], [3.195, 3.675, 17.586], [2.453, 1.692, 17.221], [2.511, 6.929, 14.316], [0.666, 7.225, 15.196], [6.32, -0.078, 17.616], [8.622, 2.707, 12.172], [0.929, 1.695, 19.805], [8.992, 1.404, 19.109], [0.472, 0.222, 13.32], [8.262, 4.737, 16.349], [8.247, 6.104, 12.288]]}, "run_times": ["melt and quench of 2 cells with the learned potential PET-MAD, 64 runs (164 atoms): 2,304 to 6,166 s each on 4 vCPUs (AMD EPYC, Intel Xeon).", "r²SCAN relaxation, 128 runs (164 atoms): 111 to 1,505 s each on 16 vCPUs (AMD EPYC, Intel Xeon).", "HSE06 single point, 4 runs (164 atoms): 470 to 1,416 s each on 16 vCPUs (AMD EPYC, Intel Xeon)."]}